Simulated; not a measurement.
{"formula": "Cs2Mn(AsO4)(CO3)", "space_group": "P2_1/m", "property": "band gap", "method": {"name": "HSE06, without phonons or spin–orbit coupling", "program": "dft", "known_error": "In our tests on 44 magnetic insulators of 3d metals, HSE06 missed the measured gap, mostly an edge of absorption, by 0.7 eV on average, and was usually too wide."}, "notes": ["Whether the gap is direct is judged in the zone of the magnetic cell, which is twice as large as the crystal's primitive cell and folds its bands.", "Excitations within a partly filled d shell can absorb light far below this gap.", "The remaining notes are on the crystal's structure and ground state.", "r²SCAN+U can choose the wrong magnetic order, or give one to a crystal that really has none."], "values": {"band_gap_eV": 3.52, "gap_type": "indirect", "least_direct_gap_eV": 3.55, "sizes_of_the_largest_moments_within_atomic_spheres_μB": {"Mn": 3.32}}, "structure": {"cell": {"a": 5.572, "b": 8.098, "c": 10.15, "beta": 93.2}, "sites": [["Cs", "4f", 0.2642, 0.0307, 0.2851], ["Mn", "2e", 0.2031, 0.25, 0.881], ["C", "2e", 0.2821, 0.25, 0.6521], ["As", "2e", 0.7203, 0.25, 0.0767], ["O", "2e", 0.0657, 0.25, 0.6954], ["O", "2e", 0.3336, 0.25, 0.5358], ["O", "2e", 0.4129, 0.25, 0.0323], ["O", "2e", 0.4437, 0.25, 0.7521], ["O", "2e", 0.884, 0.25, 0.9379], ["O", "4f", 0.228, 0.5746, 0.8392]], "relaxed_in": "r²SCAN+U (U = 1.7 eV on Mn)", "starting_structure": "a calculated one from the Open Quantum Materials Database"}, "ground_state": {"method": "r²SCAN+U", "program": "dft", "energy_above_hull_meV_per_atom": 34, "band_gap_eV": 2.13, "magnetic_order": "antiferromagnetic"}, "run_times": {"this_property": ["HSE06 single point with band energies (48 atoms, 4 k-points, bands at 8 k-points, spin-polarised): 2.2 min on 32 vCPUs (Intel Xeon)."]}}